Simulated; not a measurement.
{"formula": "GeSi", "space_group": "F-43m", "property": "a dopant's or impurity's charge states, levels and formation energy", "of": {"defect": "Sr on Si's site"}, "series": ["Guests on Si's site in GeSi (F-43m)", "Sr on Si's site in different crystals"], "results": {"r²SCAN": {"method": {"name": "r²SCAN supercell at one k-point, searched from several starting structures in PBEsol, corrected for its size, and set against HSE06's band edges, with the energies of the states that are stable or nearly so from a larger supercell of 128 atoms at four k-points", "program": "VASP 6.6.1 for the supercells and the alignment of the band edges, and our DFT code for the host's permittivities, gap in HSE06 and competing phases, with our own scripts for the search, the relaxations and the size correction", "known_error": "As it's run here, against 16 measured levels of s and p elements on a site (12 in Si or Ge), this method was 0.09 eV off on average, or 7% of the gap (34% at worst), where guessing mid-gap is 31% off. That passed our mark. It gave no value for 2 more. The tests of the method as it's run here weren't blind: the calculation, and our rules for which values count, were refined after results on those cases had been seen, though nothing was fitted to them. Formation energies were checked only for 8 interstitial 3d metals in Si, and were 0.43 eV (16%) from measured ones on average, and mostly too low.", "formation_energies": "They are VASP's, all lowered by 0.01 eV, which is our DFT code's difference from it on single points at a charge of 0, each with its own elements. That is because VASP's PAW files here are lighter."}, "values": {"host_band_gap_in_HSE06_eV": 1.09, "stable_charges": [1, 0, -1, -2], "transition_levels": [{"charges": "+1/0", "above_valence_band_eV": 0.27, "below_conduction_band_eV": 0.82}, {"charges": "0/-1", "above_valence_band_eV": 0.66, "below_conduction_band_eV": 0.43}, {"charges": "-1/-2", "above_valence_band_eV": 0.9, "below_conduction_band_eV": 0.19}], "formation_energy_with_fermi_level_at_valence_band_top_eV": {"+1": 3.94, "0": 4.21, "-1": 4.87, "-2": 5.77}, "formation_energy_with_fermi_level_in_mid_gap_eV": 4.21, "growth_for_these_energies": {"favours_the_defect": "most", "chemical_potentials_from_elements_at_0_K_eV": {"Sr": -1.68, "Si": 0.0}, "in_equilibrium_with": ["the phases into which the crystal would decompose, in its place", "elemental Ge", "elemental Si", "solid SrGe₂ from the Materials Project"]}, "unpaired_electrons": {"+1": 1, "0": 0, "-1": 1, "-2": 0}}, "bader_charges": {"method": "Bader's partition of r²SCAN's density in our DFT code, on VASP's structures and spins, in units of e. They are usually much smaller than formal charges.", "by_the_cell's_charge": {"+1": {"guest": 1.31, "atom_that_it_replaces": 0.34, "nearest_neighbours": [{"element": "Ge", "count": 4, "mean_charge": -0.51, "in_the_perfect_crystal": -0.34}, {"element": "Si", "count": 4, "mean_charge": 0.23, "in_the_perfect_crystal": 0.34}]}, "0": {"guest": 1.27, "atom_that_it_replaces": 0.34, "nearest_neighbours": [{"element": "Ge", "count": 4, "mean_charge": -0.56, "in_the_perfect_crystal": -0.34}, {"element": "Si", "count": 4, "mean_charge": 0.23, "in_the_perfect_crystal": 0.34}]}, "−1": {"guest": 1.29, "atom_that_it_replaces": 0.34, "nearest_neighbours": [{"element": "Ge", "count": 4, "mean_charge": -0.47, "in_the_perfect_crystal": -0.34}, {"element": "Si", "count": 2, "mean_charge": 0.1, "in_the_perfect_crystal": 0.34}]}, "−2": {"guest": 1.29, "atom_that_it_replaces": 0.34, "nearest_neighbours": [{"element": "Ge", "count": 4, "mean_charge": -0.42, "in_the_perfect_crystal": -0.34}, {"element": "Si", "count": 3, "mean_charge": 0.03, "in_the_perfect_crystal": 0.34}]}}}, "second_code": {"method": "Our DFT code repeated the stable states in r²SCAN as single points on VASP's structures and spins, with its own PAW files and its own energies of the elements. It then searched each for a lower electronic state, with the spin free and the atoms held. The structures, the band edges, any change in a larger supercell and any hydrogen-like estimate are taken from the first calculation, so those aren't checked.", "levels_above_valence_band": {"(+1/0)": {"VASP_eV": 0.27, "dft_eV": 0.26, "difference_as_percent_of_the_gap": -0.5}, "(0/−1)": {"VASP_eV": 0.66, "dft_eV": 0.66, "difference_as_percent_of_the_gap": -0.1}, "(−1/−2)": {"VASP_eV": 0.9, "dft_eV": 0.89, "difference_as_percent_of_the_gap": -0.5}}, "formation_energy_from_the_elements_in_mid_gap": {"VASP_eV": 2.54, "dft_eV": 2.54, "difference_as_percent": -0.2}, "search_by_charge": {"+1": "It found no state more than 0.05 eV lower.", "0": "It found no state more than 0.05 eV lower.", "−1": "It found no state more than 0.05 eV lower.", "−2": "It found no state more than 0.05 eV lower."}}, "g0w0": {"method": "Our DFT code ran G₀W₀ from r²SCAN, without spin–orbit coupling, on the host's own cell, with a k-mesh of 4×4×4, and on the defect's closed shells, with the supercell's 54 sites and one k-point. A closed shell's quasiparticle gives the level with the atoms held, and our own code corrects that for the cell's size, taking its charge as a point. VASP's energy of the relaxation that follows is added where an electron leaves, and subtracted where one arrives. A level that takes several electrons at once is the mean of its steps. These levels weren't converged in the cell's size or checked against measurements, and a d or f level can depend strongly on the functional from which G₀W₀ starts.", "host's_gap_eV": 1.18, "levels": {"(+1/0)": {"r²SCAN's_level_as_percent_of_HSE06's_gap": 25, "G₀W₀'s_level_above_its_valence_band_eV": 0.3, "as_percent_of_its_gap": 26, "steps": [{"from_charge": 0, "to_charge": 1, "G₀W₀'s_level_with_the_atoms_held_eV": 0.09, "r²SCAN's_relaxation_energy_eV": 0.08, "change_in_a_larger_supercell_eV": 0.13}]}, "(0/−1)": {"r²SCAN's_level_as_percent_of_HSE06's_gap": 60, "G₀W₀'s_level_above_its_valence_band_eV": 0.78, "as_percent_of_its_gap": 67, "steps": [{"from_charge": 0, "to_charge": -1, "G₀W₀'s_level_with_the_atoms_held_eV": 1.36, "r²SCAN's_relaxation_energy_eV": 0.21, "change_in_a_larger_supercell_eV": -0.37}]}, "(−1/−2)": {"r²SCAN's_level_as_percent_of_HSE06's_gap": 82, "G₀W₀'s_level_above_its_valence_band_eV": 0.97, "as_percent_of_its_gap": 83, "steps": [{"from_charge": -2, "to_charge": -1, "G₀W₀'s_level_with_the_atoms_held_eV": 0.9, "r²SCAN's_relaxation_energy_eV": 0.28, "change_in_a_larger_supercell_eV": -0.21}]}}}}, "HSE06": {"method": {"name": "HSE06 supercell at one k-point, with the atoms relaxed from where r²SCAN left them after a search in PBEsol, and corrected for its size, with r²SCAN's changes of energy in a larger supercell of 128 atoms at four k-points", "program": "Our DFT code, after the semilocal runs in VASP 6.6.1, with our own scripts for the search, the relaxations and the size correction", "known_error": "As it's run here, against 18 measured levels of s and p elements on a site (13 in Si or Ge), this method was 0.08 eV off on average, or 9% of the gap (36% at worst), and mostly too high, where guessing mid-gap is 32% off. That passed our mark. The tests of the method as it's run here weren't blind: the calculation, and our rules for which values count, were refined after results on those cases had been seen, though nothing was fitted to them."}, "values": {"host_band_gap_eV": 1.09, "stable_charges": [1, 0, -1, -2], "transition_levels": [{"charges": "+1/0", "above_valence_band_eV": 0.23, "below_conduction_band_eV": 0.86}, {"charges": "0/-1", "above_valence_band_eV": 0.63, "below_conduction_band_eV": 0.46}, {"charges": "-1/-2", "above_valence_band_eV": 0.81, "below_conduction_band_eV": 0.28}], "capture_of_a_carrier": {"check_of_the_relaxation_energy": {"method": "r²SCAN in VASP, on its own structures, corrected for each cell's size", "in_the_first_supercell_at_one_k_point_eV": 0.24, "in_128_atoms_with_four_k_points_eV": 0.15, "note": "If the defect's level is nearly degenerate, those four can hide a real Jahn–Teller distortion, and that cell's value may itself be too low."}, "doubt": "In r²SCAN a larger supercell with four k-points makes the relaxation energy 38% lower. If the defect's level is nearly degenerate, those four can hide a real Jahn–Teller distortion, and that cell's value may itself be too low. Neither cell's value is known to be right. This capture's own is the first cell's, so it and the distance, Huang–Rhys factor, barrier and emission that go with it can't be trusted. The zero-phonon line doesn't depend on it.", "charge_before": -1, "captures": "hole", "zero_phonon_line_eV": 0.63, "relaxation_energy_eV": 0.25, "mean_phonon_energy_meV": 20, "huang_rhys_factor": null, "classical_barrier_to_nonradiative_capture_eV": null, "emission_peak_if_radiative_eV": null, "emission_width_at_300_K_eV": null}}}, "DD-RSH-CAM": {"method": {"name": "DD-RSH-CAM supercell at one k-point, with the atoms relaxed from where r²SCAN left them after a search in PBEsol, and corrected for its size, with r²SCAN's changes of energy in a larger supercell of 128 atoms at four k-points", "program": "Our DFT code, after the semilocal runs in VASP 6.6.1, with our own scripts for the search, the relaxations and the size correction", "known_error": "As it's run here, against 16 measured levels of s and p elements on a site (13 in Si or Ge), this method was 0.10 eV off on average, or 10% of the gap (42% at worst), and mostly too high, where guessing mid-gap is 31% off. That passed our mark. It gave no value for 2 more. The tests of the method as it's run here weren't blind: the calculation, and our rules for which values count, were refined after results on those cases had been seen, though nothing was fitted to them."}, "values": {"host_band_gap_eV": 1.01, "stable_charges": [1, 0, -1, -2], "transition_levels": [{"charges": "+1/0", "above_valence_band_eV": 0.21, "below_conduction_band_eV": 0.8}, {"charges": "0/-1", "above_valence_band_eV": 0.59, "below_conduction_band_eV": 0.42}, {"charges": "-1/-2", "above_valence_band_eV": 0.79, "below_conduction_band_eV": 0.21}]}}}, "formation_energy_from_the_elements_in_mid_gap": {"about": "The guest comes from its element at 0 K, and any atom that it replaces returns to its own, so no compound limits their chemical potentials. The Fermi level is in the middle of HSE06's gap, and each method has its own lowest charge there. The elements have r²SCAN's structures and magnetic orders in each method, but for weak moments and moves worth under 0.05 eV, and any change that r²SCAN found in a larger supercell is added in each. Unless it's noted otherwise, the r²SCAN and rev-vdW-DF2 values are VASP's, shifted by our DFT code's difference from it on single points in r²SCAN. The HSE06 value comes from the same code and supercells as its levels, with no dispersion forces. The rev-vdW-DF2 value comes from single points in VASP on r²SCAN's structures and spins, at each charge within 0.5 eV of the lowest in r²SCAN. HSE06's and rev-vdW-DF2's formation energies haven't been checked against measurements.", "r²SCAN": {"program": "VASP, shifted towards our DFT code", "charge": 0, "energy_eV": 2.54}, "HSE06": {"program": "our DFT code", "charge": 0, "energy_eV": 2.83, "by_charge_with_fermi_level_at_valence_band_top_eV": {"+1": 2.59, "0": 2.83, "−1": 3.46, "−2": 4.27}}, "rev-vdW-DF2": {"program": "VASP, shifted towards our DFT code", "charge": 0, "energy_eV": 2.06}, "agreement": {"on_the_sign": "they agree", "spread_eV": 0.77, "spread_as_percent_of_the_mean_size": 31}}, "explaining_quantities": {"about": "These are for the first supercell, and the charges that came out stable, except those whose energy is only an estimate. Each functional relaxes from the last one's structure, and stops once it's predicted to gain under 8 meV more (16 in r²SCAN, after its first step), so distances may be a few hundredths of an Å off its own minimum, or still the last one's. One k-point can split bonds that should be equal, by as much as 6% for a soft centre in a narrow gap, and so a splitting of that size doesn't show a real distortion. A guest's move off its site may be false too. Orbitals are Kohn–Sham ones at the supercell's one k-point, which misses the band edges, and count from that functional's own valence-band top with no correction for the cell's charge, so they aren't transition levels. The nearest atoms needn't all be bonded.", "host_band_edges_on_r²SCAN's_structure_with_the_mean_potentials_aligned": {"r²SCAN": {"valence_band_top_eV": 0.0, "conduction_band_bottom_eV": 0.78}, "HSE06": {"valence_band_top_eV": -0.21, "conduction_band_bottom_eV": 0.89}}, "host_static_permittivity_in_r²SCAN_principal_values": [13.0, 13.0, 13.0], "r²SCAN": {"moments_and_shares": "within VASP's atomic spheres", "nearest_atoms_of_the_replaced_atom_Å": {"Ge": [2.4, 2.4, 2.41, 2.4]}, "by_charge": {"+1": {"nearest_atoms_Å": {"Ge": [2.8, 2.81, 3.04, 3.06, 3.42, 3.44], "Si": [3.29, 3.3, 3.3, 3.31]}, "guest_off_its_site_Å": 1.26, "largest_move_of_a_host_atom_Å": 0.91, "the_cell's_moment_μB": 1, "moment_on_the_guest_μB": 0.09, "highest_filled_orbital": {"eV": -0.16, "percent_on_the_guest": 12}, "lowest_empty_orbital": {"eV": 0.13, "percent_on_the_guest": 12}}, "0": {"nearest_atoms_Å": {"Ge": [2.78, 2.8, 2.97, 2.98, 3.44, 3.46], "Si": [3.29, 3.3, 3.32, 3.32]}, "largest_move_of_a_host_atom_Å": 0.9, "the_cell's_moment_μB": 0, "highest_filled_orbital": {"eV": -0.03, "percent_on_the_guest": 13}, "lowest_empty_orbital": {"eV": 0.93, "percent_on_the_guest": 5}}, "-1": {"nearest_atoms_Å": {"Ge": [2.8, 2.87, 2.96, 2.96], "Si": [3.16, 3.17]}, "guest_off_its_site_Å": 1.21, "largest_move_of_a_host_atom_Å": 1.37, "the_cell's_moment_μB": 1, "moment_on_the_guest_μB": 0.05, "highest_filled_orbital": {"eV": 0.47, "percent_on_the_guest": 7}, "lowest_empty_orbital": {"eV": 0.82, "percent_on_the_guest": 8}}, "-2": {"nearest_atoms_Å": {"Ge": [2.79, 2.88, 2.9, 2.92], "Si": [3.11, 3.17, 3.34]}, "guest_off_its_site_Å": 1.17, "largest_move_of_a_host_atom_Å": 1.58, "the_cell's_moment_μB": 0, "highest_filled_orbital": {"eV": 0.31, "percent_on_the_guest": 8}, "lowest_empty_orbital": {"eV": 1.24, "percent_on_the_guest": 2}}}}, "HSE06": {"moments_and_shares": "Hirshfeld's and Voronoi's, in our DFT code", "nearest_atoms_of_the_replaced_atom_Å": {"Ge": [2.4, 2.4, 2.41, 2.4]}, "by_charge": {"+1": {"nearest_atoms_Å": {"Ge": [2.8, 2.8, 3.01, 3.03, 3.45, 3.46], "Si": [3.29, 3.3, 3.3, 3.31]}, "guest_off_its_site_Å": 1.23, "largest_move_of_a_host_atom_Å": 0.89, "the_cell's_moment_μB": 1, "moment_on_the_guest_μB": 0.12, "highest_filled_orbital": {"eV": -0.16, "percent_on_the_guest": 8}, "lowest_empty_orbital": {"eV": 0.39, "percent_on_the_guest": 9}}, "0": {"nearest_atoms_Å": {"Ge": [2.79, 2.8, 2.99, 2.99, 3.43, 3.44], "Si": [3.29, 3.29, 3.32, 3.32]}, "largest_move_of_a_host_atom_Å": 0.91, "the_cell's_moment_μB": 0, "highest_filled_orbital": {"eV": 0.05, "percent_on_the_guest": 9}, "lowest_empty_orbital": {"eV": 1.26, "percent_on_the_guest": 3}}, "-1": {"nearest_atoms_Å": {"Ge": [2.8, 2.86, 2.97, 2.97], "Si": [3.16, 3.17]}, "guest_off_its_site_Å": 1.22, "largest_move_of_a_host_atom_Å": 1.36, "the_cell's_moment_μB": 1, "moment_on_the_guest_μB": 0.07, "highest_filled_orbital": {"eV": 0.51, "percent_on_the_guest": 5}, "lowest_empty_orbital": {"eV": 1.12, "percent_on_the_guest": 5}}, "-2": {"nearest_atoms_Å": {"Ge": [2.81, 2.87, 2.91, 2.94], "Si": [3.09, 3.14, 3.31]}, "guest_off_its_site_Å": 1.19, "largest_move_of_a_host_atom_Å": 1.59, "the_cell's_moment_μB": 0, "highest_filled_orbital": {"eV": 0.3, "percent_on_the_guest": 5}, "lowest_empty_orbital": {"eV": 1.58, "percent_on_the_guest": 1}}}}, "DD-RSH-CAM": {"moments_and_shares": "Hirshfeld's and Voronoi's, in our DFT code", "nearest_atoms_of_the_replaced_atom_Å": {"Ge": [2.4, 2.4, 2.41, 2.4]}, "by_charge": {"+1": {"nearest_atoms_Å": {"Ge": [2.81, 2.81, 3.01, 3.03, 3.43, 3.44], "Si": [3.28, 3.28, 3.29, 3.3]}, "guest_off_its_site_Å": 1.25, "largest_move_of_a_host_atom_Å": 0.9, "the_cell's_moment_μB": 1, "moment_on_the_guest_μB": 0.11, "highest_filled_orbital": {"eV": -0.18, "percent_on_the_guest": 8}, "lowest_empty_orbital": {"eV": 0.37, "percent_on_the_guest": 8}}, "0": {"nearest_atoms_Å": {"Ge": [2.8, 2.81, 2.99, 2.99, 3.41, 3.42], "Si": [3.27, 3.28, 3.3, 3.31]}, "largest_move_of_a_host_atom_Å": 0.92, "the_cell's_moment_μB": 0, "highest_filled_orbital": {"eV": 0.01, "percent_on_the_guest": 8}, "lowest_empty_orbital": {"eV": 1.21, "percent_on_the_guest": 3}}, "-1": {"nearest_atoms_Å": {"Ge": [2.81, 2.86, 2.97, 2.97], "Si": [3.14, 3.15, 3.5]}, "guest_off_its_site_Å": 1.24, "largest_move_of_a_host_atom_Å": 1.37, "the_cell's_moment_μB": 1, "moment_on_the_guest_μB": 0.07, "highest_filled_orbital": {"eV": 0.49, "percent_on_the_guest": 5}, "lowest_empty_orbital": {"eV": 1.09, "percent_on_the_guest": 5}}, "-2": {"nearest_atoms_Å": {"Ge": [2.81, 2.86, 2.91, 2.94], "Si": [3.07, 3.12, 3.3]}, "guest_off_its_site_Å": 1.21, "largest_move_of_a_host_atom_Å": 1.61, "the_cell's_moment_μB": 0, "highest_filled_orbital": {"eV": 0.27, "percent_on_the_guest": 5}, "lowest_empty_orbital": {"eV": 1.48, "percent_on_the_guest": 1}}}}}, "structure": {"host": {"relaxed_in": "r²SCAN", "relaxed_by": "our DFT code", "cell": {"a": 5.547}, "sites": [["Ge", "4a", 0, 0, 0], ["Si", "4c", 0.25, 0.25, 0.25]], "starting_structure": "a calculated one from the Materials Project"}, "defect_in_r²SCAN": {"supercell_vectors_Å": [[-8.32, 0.0, 8.32], [0.0, 8.32, 8.32], [-8.32, 8.32, 0.0]], "the_16_nearest_atoms_from_the_guest_by_charge_Å": {"+1": [["Ge", -1.96, 0.48, 1.95], ["Ge", 1.94, 0.51, -1.96], ["Ge", 1.16, -2.55, 1.19], ["Ge", -1.2, -2.55, -1.18], ["Si", 2.89, 1.57, -0.02], ["Si", 0.0, 1.57, -2.9], ["Si", -0.04, 1.56, 2.91], ["Si", -2.91, 1.57, 0.03], ["Ge", 1.34, 2.84, 1.36], ["Ge", -1.37, 2.85, -1.35], ["Si", 2.67, -1.34, 2.7], ["Si", -2.71, -1.34, -2.68], ["Si", 2.84, -1.42, -2.84], ["Si", -0.02, 4.29, 0.01], ["Si", -2.89, -1.4, 2.88], ["Ge", 4.14, 0.07, 1.4]], "0": [["Ge", -1.95, 0.48, 1.93], ["Ge", 1.93, 0.54, -1.95], ["Ge", 1.16, -2.46, 1.2], ["Ge", -1.22, -2.45, -1.17], ["Si", 2.87, 1.6, -0.02], ["Si", 0.0, 1.6, -2.89], ["Si", -0.07, 1.59, 2.91], ["Si", -2.92, 1.59, 0.04], ["Ge", 1.32, 2.87, 1.38], ["Ge", -1.39, 2.87, -1.34], ["Si", 2.67, -1.32, 2.72], ["Si", -2.74, -1.32, -2.69], ["Si", 2.8, -1.39, -2.8], ["Si", -2.89, -1.37, 2.87], ["Si", -0.03, 4.32, 0.02], ["Ge", 4.11, 0.11, 1.42]], "-1": [["Ge", 1.98, 0.3, -1.95], ["Ge", -1.89, 0.99, 1.92], ["Ge", -0.93, -2.4, -1.46], ["Ge", 1.47, -2.4, 0.94], ["Si", -2.61, 1.76, -0.28], ["Si", 0.3, 1.76, 2.62], ["Si", 0.34, 1.62, -3.1], ["Si", 3.12, 1.62, -0.32], ["Ge", -1.06, 2.98, -1.67], ["Ge", 1.69, 2.99, 1.07], ["Si", -2.44, -1.26, 2.44], ["Si", -2.42, -1.23, -2.97], ["Si", 2.99, -1.23, 2.43], ["Ge", -3.84, 0.22, -1.67], ["Ge", 1.69, 0.22, 3.86], ["Si", 0.3, 4.41, -0.28]], "-2": [["Ge", 2.03, 0.36, -1.88], ["Ge", -1.72, 1.41, 1.84], ["Ge", -0.69, -2.27, -1.67], ["Ge", 1.75, -2.2, 0.78], ["Si", -2.32, 2.02, -0.46], ["Si", 0.59, 1.99, 2.39], ["Si", -2.21, -0.95, 2.31], ["Si", 0.65, 1.82, -3.2], ["Ge", -0.78, 3.22, -1.86], ["Si", 3.35, 1.82, -0.52], ["Ge", 1.99, 3.22, 0.89], ["Si", -2.15, -1.01, -3.14], ["Ge", -3.56, 0.46, -1.83], ["Si", 3.26, -1.0, 2.26], ["Ge", 1.95, 0.46, 3.68], ["Si", -2.18, -3.7, -0.49]]}}}, "notes": {"on all the methods": ["Charges from +2 to −2 were calculated, in a supercell of 54 atoms whose images lie 11.8 Å apart. There, at one mean-value k-point, away from Γ, VASP relaxed 83 defect structures with PBEsol, and then, with r²SCAN, the best at each charge that the defect held. A relaxation stops, often at its first step in the second functional, once it is predicted to gain under 4 meV more in the first or 8 meV in the second (16 after its first step), and that gain is counted. One that runs out of steps may have up to 50 meV left. The size correction (after Kumagai and Oba) uses a static permittivity of 13.0. Of the structures in PBEsol, 60 began from random distortions, at charges of +2, +1, 0, −1 and −2. Where PBEsol left other forms near the best there, the lowest few were relaxed in r²SCAN too. Last, six in PBEsol began from the best structure of a nearby charge. That stage found no clearly lower state that is counted. Since the first supercell's size can decide between close structures, three more of them, at charges of +2, −1 and −2, were relaxed in r²SCAN in a larger one too. No clearly lower state came of that.", "That near the conduction-band bottom, and at so high a charge, (−1/−2) may not lie in the gap at all, given the error of the correction for the cell's size.", "This Sr has no valence electron left to give once the defect's charge is −2, so at 0 the further holes are on the host's atoms.", "At a charge of +1 and 0 the larger supercell changed the energy by far more than is usual, so the two cells may have relaxed to different structures, and the energies and levels there are less sure. The capture's numbers may then be far off, since its energy includes that change, and its relaxation is the first cell's.", "Only the nearest neighbours are listed, so longer bonds may be left out.", "Every value leaves out spin–orbit coupling, which in r²SCAN narrows the host's gap by 0.06 eV (7%).", "The host was relaxed with its symmetry kept. On a coarser k-mesh that both codes took, VASP's gap with the supercell's PAW files differs from our DFT code's in HSE06 by +0.009 eV (+0.9%), and in DD-RSH-CAM by +0.058 eV (+5.8%). The conduction-band bottom is set by our DFT code's gap, so depths below it from VASP's cells would change by as much against VASP's own.", "DD-RSH-CAM's share of exact exchange comes from the electronic permittivity in r²SCAN, and wasn't made self-consistent.", "The search can still miss a lower structure. In 91 settled defects of a random sample, twelve further random starting structures at each charge that they held lowered the least energy at some Fermi level by over 0.1 eV in 11, in r²SCAN's first supercell. The median of those falls was 0.4 eV (17% of the gap), and the largest 1.9 eV. Counting unstable charges too, 27 of 424 states fell by over 0.1 eV. This record's values include no such further random structures.", "To scale any error here, 0.1 eV is 9.1% of this crystal's gap in HSE06. The tests and other runs of ours that the methods' notes cite mostly used earlier builds of the programs."], "on r²SCAN": ["Aligned by the mean electrostatic potential, HSE06's valence-band top lies 0.21 eV below r²SCAN's, and its conduction-band bottom 0.11 eV above r²SCAN's, whose gap is 0.78 eV with the supercell's settings. Unless it is said below, a deep level stays put while those edges move, so its depth changes by that edge's shift.", "With r²SCAN, VASP also relaxed the states that are stable or nearly so in a larger supercell, of 128 atoms whose images lie 15.7 Å apart, and corrected them likewise. That changed their energies by +0.53 eV at +2, +0.72 eV at +1, +0.85 eV at 0, +0.48 eV at −1 and +0.27 eV at −2. In that cell they and the perfect crystal were last relaxed with four k-points in place of one, which by itself changed their energies by up to 0.41 eV. The results include those changes, while the structures and the relaxation that follows a capture are the first cell's. Any other charge takes the change of the nearest one that was repeated. Counting from the valence-band top, the first cell alone gave (+1/0) at 0.14 eV; (0/−1) at 1.03 eV. A still larger cell might move (+1/0), (0/−1), (−1/−2) and the formation energy by up to as much again, either way.", "At a charge of −2, it has 4 Ge at 2.79 to 2.92 Å and 3 Si at 3.11 to 3.34 Å, where Si had 4 Ge at 2.40 Å, and lies 1.2 Å off the site, and one Ge atom has moved 1.6 Å away from the defect's site, and two Ge have formed a bond of 2.83 Å. At a charge of −1, with one unpaired electron and 39% of the atoms' spin on two Ge, it has 4 Ge at 2.80 to 2.96 Å and 2 Si at 3.17 Å, where Si had 4 Ge at 2.40 Å, and lies 1.2 Å off the site, and one Ge atom has moved 1.4 Å away from the defect's site, and two Ge have formed a bond of 2.77 Å. At a charge of 0, it has 4 Ge at 2.78 to 2.98 Å and 4 Si at 3.29 to 3.32 Å, where Si had 4 Ge at 2.40 Å, and lies 1.2 Å off the site, and 2 Ge atoms have moved 0.8 to 0.9 Å away from the defect's site. At a charge of +1, with one unpaired electron and 67% of the atoms' spin on four Ge and one Sr, it has 4 Ge at 2.80 to 3.06 Å and 4 Si at 3.30 Å, where Si had 4 Ge at 2.40 Å, and lies 1.3 Å off the site, and 2 Ge atoms have moved 0.9 Å away from the defect's site.", "These energies put the crystal 14 meV per atom above its competing phases of other formulas, which is within the functional's error, so it is taken as level with them, which narrows the chemical potentials' range or fixes them.", "At a charge of −1 the defect can capture a hole from the valence-band top, which frees 0.66 eV. The atoms then move, by 8.3 amu^½ Å in mass-weighted distance, and give 0.24 eV to phonons. By the forces that set off that motion, the phonons' mean energy is 20 meV. Any error in HSE06's gap passes into these energies. In our tests of an earlier version of this method in GaN, emission peaks were 0.15 to 0.9 eV too low, or 4 to 26% of its gap. In r²SCAN a larger supercell with four k-points makes the relaxation energy 38% lower. If the defect's level is nearly degenerate, those four can hide a real Jahn–Teller distortion, and that cell's value may itself be too low. Neither cell's value is known to be right. This capture's own is the first cell's, so it and the distance, Huang–Rhys factor, barrier and emission that go with it can't be trusted. The zero-phonon line doesn't depend on it.", "These numbers aren't settled, and are only for information. With the Fermi level at the valence-band top, the formation energy came out at 3.99 eV at a charge of +2.", "The supercell's shape and volume were held, and the strain around this Sr reaches its images, so the formation energies may be too high or too low.", "The chemical potentials rest on energies at 0 K in r²SCAN, by our DFT code, of the elements, the host and any competing phases, each relaxed within its symmetry and searched for lower magnetic states in small cells. Those phases were picked from lists of known and predicted crystals by earlier calculations and learned potentials' estimates, so one may have been missed. Unmeasured cells that seem to be only the host with a little of the guest weren't counted."], "on HSE06": ["Our DFT code then relaxed the perfect cell and five of the defect's structures in HSE06, on the same lattice. The perfect cell's atoms hardly moved. The valence-band top is the perfect cell's highest level, moved by HSE06's step from its k-point to the true top, and the gap of 1.1 eV is HSE06's by our DFT code.", "At each structure's end our DFT code searched for a lower electronic state, with the net spin free. The atoms were held in that search, so it can miss a state that is lower only once they have moved. For the states that count it found none more than 0.03 eV lower.", "With r²SCAN, VASP also relaxed the states that are stable or nearly so in a larger supercell, of 128 atoms whose images lie 15.7 Å apart, and corrected them likewise. That changed their energies by +0.53 eV at +2, +0.72 eV at +1, +0.85 eV at 0, +0.48 eV at −1 and +0.27 eV at −2. In that cell they and the perfect crystal were last relaxed with four k-points in place of one, which by itself changed their energies by up to 0.41 eV. HSE06 wasn't run in that cell, and its energies at those charges are given the same changes. A still larger cell might move a level by up to as much again, either way. Any other charge takes the change of the nearest one that was repeated.", "As the Fermi level rises through the gap, the defect's charge goes from +1 to 0, then −1, then −2. (+1/0) lies 0.23 eV above the valence-band top and 0.86 eV below the conduction-band bottom. (0/−1) lies 0.63 eV above the valence-band top and 0.46 eV below the conduction-band bottom. (−1/−2) lies 0.81 eV above the valence-band top and 0.28 eV below the conduction-band bottom.", "Counting from the valence-band top, the study from r²SCAN's energies, in the same gap, has (+1/0) at 0.27 eV; (0/−1) at 0.66 eV; (−1/−2) at 0.90 eV.", "At a charge of −2, it has 4 Ge at 2.81 to 2.94 Å and 3 Si at 3.09 to 3.31 Å, where Si had 4 Ge at 2.40 Å, and lies 1.2 Å off the site, and one Ge atom has moved 1.6 Å away from the defect's site, and two Ge have formed a bond of 2.83 Å. At a charge of −1, with one unpaired electron and 32% of the atoms' spin on two Ge, it has 4 Ge at 2.80 to 2.97 Å and 2 Si at 3.16 Å, where Si had 4 Ge at 2.40 Å, and lies 1.2 Å off the site, and one Ge atom has moved 1.4 Å away from the defect's site, and two Ge have formed a bond of 2.78 Å. At a charge of 0, it has 4 Ge at 2.79 to 2.99 Å and 4 Si at 3.29 to 3.32 Å, where Si had 4 Ge at 2.40 Å, and lies 1.2 Å off the site, and 2 Ge atoms have moved 0.8 to 0.9 Å away from the defect's site. At a charge of +1, with one unpaired electron and 58% of the atoms' spin on four Ge and one Sr, it has 4 Ge at 2.80 to 3.03 Å and 4 Si at 3.30 Å, where Si had 4 Ge at 2.40 Å, and lies 1.2 Å off the site, and 2 Ge atoms have moved 0.9 Å away from the defect's site.", "The defect's own relaxation in HSE06 gained 0.01 eV at +2, 0.01 eV at +1, 0.01 eV at 0, 0.01 eV at −1 and 0.01 eV at −2.", "At a charge of −1 the defect can capture a hole from the valence-band top, which frees 0.63 eV. The atoms then move, by 8.3 amu^½ Å in mass-weighted distance, and give 0.25 eV to phonons. By the forces that set off that motion, the phonons' mean energy is 20 meV. Any error in HSE06's gap passes into these energies. This hybrid's light, as it's calculated here, wasn't checked against measurement. In r²SCAN a larger supercell with four k-points makes the relaxation energy 38% lower. If the defect's level is nearly degenerate, those four can hide a real Jahn–Teller distortion, and that cell's value may itself be too low. Neither cell's value is known to be right. This capture's own is the first cell's, so it and the distance, Huang–Rhys factor, barrier and emission that go with it can't be trusted. The zero-phonon line doesn't depend on it.", "The charge −1 is stable by only 0.09 eV, which is within this method's error, so it may not be stable at all."], "on DD-RSH-CAM": ["Our DFT code then relaxed the perfect cell and five of the defect's structures in DD-RSH-CAM, on the same lattice. The perfect cell's atoms hardly moved. The valence-band top is the perfect cell's highest level, moved by DD-RSH-CAM's step from its k-point to the true top, and the gap of 1.0 eV is DD-RSH-CAM's by our DFT code. DD-RSH-CAM's share of exact exchange falls from 100% at short range to 8% at long range, which is the inverse of the crystal's electronic permittivity, and is half way between at 0.4 Å.", "At each structure's end our DFT code searched for a lower electronic state, with the net spin free. The atoms were held in that search, so it can miss a state that is lower only once they have moved. For the states that count it found none more than 0.03 eV lower.", "With r²SCAN, VASP also relaxed the states that are stable or nearly so in a larger supercell, of 128 atoms whose images lie 15.7 Å apart, and corrected them likewise. That changed their energies by +0.53 eV at +2, +0.72 eV at +1, +0.85 eV at 0, +0.48 eV at −1 and +0.27 eV at −2. In that cell they and the perfect crystal were last relaxed with four k-points in place of one, which by itself changed their energies by up to 0.41 eV. DD-RSH-CAM wasn't run in that cell, and its energies at those charges are given the same changes. A still larger cell might move a level by up to as much again, either way. Any other charge takes the change of the nearest one that was repeated.", "As the Fermi level rises through the gap, the defect's charge goes from +1 to 0, then −1, then −2. (+1/0) lies 0.21 eV above the valence-band top and 0.80 eV below the conduction-band bottom. (0/−1) lies 0.59 eV above the valence-band top and 0.42 eV below the conduction-band bottom. (−1/−2) lies 0.79 eV above the valence-band top and 0.21 eV below the conduction-band bottom.", "Counting from the valence-band top, the study from r²SCAN's energies, in HSE06's gap of 1.1 eV, has (+1/0) at 0.27 eV; (0/−1) at 0.66 eV; (−1/−2) at 0.90 eV. That puts (+1/0) 0.82 eV, (0/−1) 0.43 eV and (−1/−2) 0.19 eV below HSE06's conduction-band bottom.", "At a charge of −2, it has 4 Ge at 2.81 to 2.94 Å and 3 Si at 3.07 to 3.30 Å, where Si had 4 Ge at 2.40 Å, and lies 1.2 Å off the site, and one Ge atom has moved 1.6 Å away from the defect's site, and two Ge have formed a bond of 2.82 Å. At a charge of −1, with one unpaired electron and 31% of the atoms' spin on two Ge, it has 4 Ge at 2.81 to 2.97 Å and 2 Si at 3.15 Å, where Si had 4 Ge at 2.40 Å, and lies 1.2 Å off the site, and one Ge atom has moved 1.4 Å away from the defect's site, and two Ge have formed a bond of 2.77 Å. At a charge of 0, it has 5 Ge at 2.80 to 3.41 Å and 4 Si at 3.27 to 3.31 Å, where Si had 4 Ge at 2.40 Å, and lies 1.3 Å off the site, and 2 Ge atoms have moved 0.8 to 0.9 Å away from the defect's site. At a charge of +1, with one unpaired electron and 55% of the atoms' spin on four Ge and one Sr, it has 4 Ge at 2.81 to 3.03 Å and 4 Si at 3.29 Å, where Si had 4 Ge at 2.40 Å, and lies 1.2 Å off the site, and 2 Ge atoms have moved 0.9 Å away from the defect's site.", "The defect's own relaxation in DD-RSH-CAM gained 0.01 eV at +2, 0.01 eV at +1, 0.02 eV at 0, 0.02 eV at −1 and 0.02 eV at −2.", "At a charge of −1 the defect can capture a hole from the valence-band top, which frees 0.59 eV. The atoms then move, by 8.4 amu^½ Å in mass-weighted distance, and give 0.21 eV to phonons. By the forces that set off that motion, the phonons' mean energy is 21 meV. Any error in DD-RSH-CAM's gap passes into these energies. This hybrid's light, as it's calculated here, wasn't checked against measurement. In r²SCAN a larger supercell with four k-points makes the relaxation energy 38% lower. If the defect's level is nearly degenerate, those four can hide a real Jahn–Teller distortion, and that cell's value may itself be too low. Neither cell's value is known to be right. This capture's own is the first cell's, so it and the distance, Huang–Rhys factor, barrier and emission that go with it can't be trusted. The zero-phonon line doesn't depend on it.", "The charge −1 is stable by only 0.10 eV, which is within this method's error, so it may not be stable at all."]}, "run_times": ["HSE06 single point, with a search for lower states, in our DFT code (54 atoms): 113 s on 8 vCPUs (AMD EPYC).", "HSE06 relaxation, with a search for lower states, in our DFT code (54 atoms): 66 s on 8 vCPUs (AMD EPYC).", "HSE06 band edges of the host in our DFT code (2 atoms): 5 s on 16 vCPUs (AMD EPYC).", "HSE06 relaxation, with a search for lower states, in our DFT code, 5 runs (54 atoms): 11 to 26 s each on one H200.", "DD-RSH-CAM single point, with a search for lower states, in our DFT code (54 atoms): 104 s on 8 vCPUs (AMD EPYC).", "DD-RSH-CAM relaxation, with a search for lower states, in our DFT code (54 atoms): 64 s on 8 vCPUs (AMD EPYC).", "DD-RSH-CAM band edges of the host in our DFT code (2 atoms): 7 s on 16 vCPUs (AMD EPYC).", "DD-RSH-CAM relaxation, with a search for lower states, in our DFT code, 5 runs (54 atoms): 15 to 33 s each on one H200.", "HSE06 single point, with a search for lower states, in our DFT code (54 atoms): 9 s on one H100.", "DD-RSH-CAM single point, with a search for lower states, in our DFT code (54 atoms): 12 s on one H200.", "HSE06 single point of a reference in our DFT code, 2 runs (1 to 2 atoms): 7 to 14 s each on 8 vCPUs (AMD EPYC, Intel Xeon).", "r²SCAN single point, with a search for lower states, in our DFT code, 5 runs (54 atoms): 35 to 128 s each on 8 vCPUs (AMD EPYC).", "r²SCAN single point of a reference in our DFT code, 2 runs (1 to 2 atoms): 2 to 6 s each on 8 vCPUs (AMD EPYC, Intel Xeon).", "G₀W₀ of the host in our DFT code (2 atoms): 7 s on 16 vCPUs (AMD EPYC).", "G₀W₀ of a doped supercell in our DFT code, 2 runs (54 atoms): 63 to 73 s each on 16 vCPUs (Intel Xeon)."]}